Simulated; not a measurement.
{"formula": "Mn2TaSe4", "space_group": "P-1", "property": "plasma frequency and Fermi velocity", "method": {"name": "r²SCAN", "program": "The DFT code and BoltzTraP2 26.3.1", "known_error": "In our tests on 28 metals, its plasma frequencies missed the measured ones by 13% in the median and were mostly too high, most of all in the magnets Fe and FeSn, at 1.7 and 2.6 times the measured."}, "notes": ["BoltzTraP2 interpolated the bands from 1002 irreducible k-points. The sums over the Fermi surface are at 300 K, without spin–orbit coupling. The plasma frequency is Drude's, unscreened. All electrons are taken to have one mean free path λ, which isn't calculated. Correlations that make electrons heavier are left out.", "These are the figures of the magnetic order that is given, and can change much with that order.", "The remaining notes are on the crystal's structure and ground state.", "r²SCAN can give a metal moments that are too large, or that the real one lacks, and can choose the wrong order."], "caution": "Some of these results are doubtful; see the notes after them.", "values": {"plasma_frequency_eV": 0.55, "rms_fermi_velocity_1e5_m_per_s": 2.05, "resistivity_times_mean_free_path_1e-16_ohm_m2": 361, "lowest_plasma_frequency_eV": 0.37, "highest_plasma_frequency_eV": 0.72, "resistivity_times_mean_free_path_along_best_axis_1e-16_ohm_m2": 255, "resistivity_times_mean_free_path_along_worst_axis_1e-16_ohm_m2": 625, "spin_polarisation_of_current_percent": 100}, "structure": {"cell": {"a": 6.622, "b": 7.098, "c": 7.425, "alpha": 74.53, "beta": 89.86, "gamma": 62.93}, "sites": [["Mn", "2i", 0.2025, 0.0224, 0.1373], ["Mn", "2i", 0.2128, 0.0433, 0.6084], ["Ta", "2i", 0.4956, 0.5018, 0.2115], ["Se", "2i", 0.0598, 0.7292, 0.1865], ["Se", "2i", 0.0723, 0.7275, 0.6933], ["Se", "2i", 0.4656, 0.2241, 0.0709], ["Se", "2i", 0.4681, 0.2565, 0.5601]], "relaxed_in": "r²SCAN", "starting_structure": "a calculated one from the Alexandria database"}, "ground_state": {"method": "r²SCAN", "program": "dft", "energy_above_hull_meV_per_atom": 110, "magnetic_order": "ferrimagnetic"}, "notes_on_the_results": {"notes": ["The plasma frequency is 0.72 eV at 17° from a, 0.51 at 20° from [01−1] and 0.37 at 11° from [1−1−1], with a root mean square of 0.55.", "The resistivity times λ is 255 × 10⁻¹⁶ Ω m² at 21° from a, 357 at 22° from [01−1] and 625 at 8° from [1−1−1], with a harmonic mean of 361.", "The mean plasma frequency is 0.55 eV for the spin of the positive moments and 0.02 eV for the spin of the negative moments, which add in squares. In these sums the two spins have 0.06 and 0.00 states per eV and atom. With one relaxation time, the current's spin polarisation is 100%, in favour of the spin of the positive moments.", "In this method it has few carriers, whose number rests on a slight overlap of the bands, so these figures are only rough.", "The remaining notes are on the crystal's structure and ground state.", "The crystal's relaxation began in space group C2/m with 7 atoms in the primitive cell, and didn't keep that symmetry.", "Against the structure on which the magnetic orders were first compared, the lowest one's relaxation strains the crystal by up to 1.8% and shifts atoms by up to 0.28 Å.", "The ground state's bands, in r²SCAN, touch or overlap only slightly, and that functional can close a real gap."]}, "run_times": {"this_property": ["r²SCAN single point with band energies, 6 runs (14 atoms, 336 k-points, spin-polarised): from 68 s (bands at 361 k-points) to 2.5 min (bands at 320 k-points) on 16 vCPUs, summing to 11 min.", "BoltzTraP2, band interpolation and Boltzmann transport, 3 runs (14 atoms): from 4 s (7 bands, 141 irreducible k-points) to 5 s (7 bands, 1,002 irreducible k-points) on 4 vCPUs (Intel Xeon), summing to 13 s.", "Together these used 2.9 vCPU-hours."]}}